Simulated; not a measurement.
{"formula": "CsKFeCl4", "space_group": "P2_1", "property": "orbital make-up of the electronic states", "method": {"name": "r²SCAN+U+rVV10 (U = 2.5 eV on Fe), with Löwdin's projections of the states", "program": "our DFT code", "known_error": "In our tests on eleven compounds of Cr to Ni, VASP's U, which acts on other orbitals than our DFT code's, gave the d states 1 to 9 points more of the valence edge, in one made the lowest empty state another band's, and moved the d states' centre up by up to 0.4 eV and the anion's p down by up to 0.6 in the five where those were compared, while another choice of orbitals often changes a share by 10 to 60% of itself."}, "notes": ["Our DFT code projects the states on free atoms' orbitals, made orthogonal by Löwdin's method, and our own script averages over energy, so counts and shares are approximate.", "A shell's centre is the mean energy of the middle 80% of its filled states, over all its element's atoms, and its marks are the means around their 10% and 90% points. Its count includes its share of the bonds, so a formally empty shell has one too.", "Energies are from the valence-band top, and states are counted down to −12 eV, or −17 for Cs 5p, K 3p and Cl 3p. A shell may have gaps between its marks, so its centre is a mean and needn't be a level. Weight in a distant band can pull a mark far out, and the centre too.", "The U lowers the filled states of the shell that it acts on and raises the empty ones, so these figures depend on its size.", "The shares of the highest filled and the lowest empty state are means over any states that are degenerate with them. Those within 0.3 eV can differ, since a flatter band nearby can outweigh that state.", "The rest of the states lies in shells that aren't named, such as most elements' outer s, or in no orbital, as between the atoms. Most metals' empty p shells aren't projected on, so their neighbours' counts and shares take in part of that weight.", "The empty d shell of Cs isn't projected on, so the other atoms' shares take in part of that weight.", "These states are calculated without spin–orbit coupling, which would split Cs 5p.", "The remaining notes are on the crystal's structure and ground state.", "In our tests on five chlorides and bromides, the gap in r²SCAN with a U was up to 1.5 eV too narrow.", "r²SCAN+U+rVV10 can choose the wrong magnetic order, or give one to a crystal that really has none.", "With a U, an order of the d orbitals can distort a crystal far more than it really does."], "caution": "The crystal's structure or ground state is in some doubt; see the notes after the results.", "structure": {"cell": {"a": 6.321, "b": 7.211, "c": 9.426, "beta": 104.04}, "sites": [["Cs", "2a", 0.2449, 0, 0.405], ["K", "2a", 0.3373, 0.4906, 0.0276], ["Fe", "2a", 0.1132, 0.0153, 0.7872], ["Cl", "2a", 0.1689, 0.0491, 0.0389], ["Cl", "2a", 0.239, 0.5008, 0.3473], ["Cl", "2a", 0.2854, 0.7467, 0.7444], ["Cl", "2a", 0.3017, 0.2681, 0.7324]], "relaxed_in": "r²SCAN+U+rVV10 (U = 2.5 eV on Fe)", "starting_structure": "a calculated one from the Alexandria database"}, "values": {"filled_shells": {"Cs 5p": {"electrons_per_atom": 6.0, "centre_eV": -7.43, "lower_mark_eV": -7.5, "upper_mark_eV": -7.2}, "K 3p": {"electrons_per_atom": 6.0, "centre_eV": -12.81, "lower_mark_eV": -12.9, "upper_mark_eV": -12.7}, "Fe 3d": {"electrons_per_atom": 6.2, "centre_eV": -3.69, "lower_mark_eV": -5.3, "upper_mark_eV": -0.5}, "Cl 3p": {"electrons_per_atom": 5.7, "centre_eV": -2.61, "lower_mark_eV": -4.1, "upper_mark_eV": -1.6}}, "shares_within_0.3_eV_of_the_valence_band_top_percent": {"Fe 3d": 77, "Cl 3p": 22, "the rest": 1}, "shares_within_0.3_eV_of_the_conduction_band_bottom_percent": {"Fe 3d": 88, "Cl 3p": 7, "the rest": 5}, "shares_of_the_highest_filled_state_percent": {"Fe 3d": 73, "Cl 3p": 26, "the rest": 1}, "shares_of_the_lowest_empty_state_percent": {"Fe 3d": 91, "Cl 3p": 5, "the rest": 4}}, "ground_state": {"method": "r²SCAN+U+rVV10", "program": "our DFT code", "energy_above_hull_meV_per_atom": 44, "magnetic_order": "antiferromagnetic"}, "notes_on_the_results": {"notes": ["The highest energy at which Cs 5p holds most of the states is −7.32 eV, and the next band begins 1.95 eV above that. The highest energy at which K 3p holds most of the states is −12.72 eV, and the next band begins 5.15 eV above that.", "The remaining notes are on the crystal's structure and ground state.", "The crystal's relaxation moved far from the starting structure.", "The crystal's relaxation began in space group P2_1/m with 14 atoms in the primitive cell, and didn't keep that symmetry.", "The electrons with a U may settle in several states, and this is the lowest that a search found in this cell."]}, "run_times": {"this_property": ["Our DFT code, r²SCAN+U+rVV10 single point with density of states (14 atoms, 48 k-points, 432-point k-mesh for the density of states, spin-polarised): 6.7 min on 16 vCPUs (Intel Xeon)."]}}